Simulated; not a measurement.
{"formula": "CsTbCdSe3", "space_group": "Cmcm", "property": "a lanthanide's 4f levels, the gap with them, and whether a valence holds", "method": {"name": "r²SCAN+U on the 4f shell, starting from the crystal as relaxed in r²SCAN+rVV10", "program": "our DFT code", "settings": {"U": 5, "valence": 3}, "run_in": "r²SCAN+U, with Tb³⁺ and U = 5 eV", "in_general": "The crystal is recalculated, unmoved, with U on the 4f electrons, their spins usually parallel, without spin–orbit coupling or multiplets. Gaps are mostly too narrow: at U = 5 eV, EuO gets 0.3 eV in its measured cell, against 0.9 measured (Steeneken, arXiv:1203.6771), and less if relaxed without U. Trivalent ions' 4f levels lie too low against anions' states (empty ones by 1.5–2.5 eV in four oxides), widening Ce³⁺'s gaps. Our DFT code or VASP gives the states and their weights on the 4f shell, and our own scripts steer the shell to its valence and read the levels from those weights.", "caveats": ["This method tends to put a trivalent ion's 4f levels too low against an anion's states. At U = 5 eV, measured gaps put that error at 1.5 to 2.5 eV for the empty levels of four oxides. Filled levels seem at least as far off, and the error may be different beside other anions.", "The U of 5 eV was chosen here among published values, partly by the measured gaps of the lanthanides' sesquioxides, which may have included this crystal.", "Our PAW files hold the 4f electrons of Tb in the core, as those of a trivalent ion, so its 4f moments and levels are left out unless a method treats that shell by name."]}, "notes": ["Which orbitals are filled was chosen by a search in PBEsol+U, which doesn't prove that no filling is lower."], "values": {"band_gap_with_the_4f_electrons_by_r²SCAN+U_in_eV": 2.48, "position_of_the_highest_filled_4f_level_by_r²SCAN+U_in_eV": -3.1, "position_of_the_lowest_empty_4f_level_by_r²SCAN+U_in_eV": 3.1, "whether_the_4f_shell_keeps_its_valence_in_r²SCAN+U": true}, "structure": {"cell": {"a": 4.254, "b": 15.818, "c": 11.094}, "sites": [["Cs", "4c", 0, 0.257, 0.25], ["Tb", "4a", 0, 0, 0], ["Cd", "4c", 0, 0.5427, 0.25], ["Se", "4c", 0, 0.9405, 0.25], ["Se", "8f", 0, 0.3787, 0.5449]], "relaxed_in": "r²SCAN+rVV10", "starting_structure": "a measured one from the Crystallography Open Database"}, "notes_on_the_results": {"notes": ["4f levels: our DFT code calculated the crystal again in r²SCAN+U, with U − J = 5 eV on Tb's 4f electrons, which are in the valence, without spin–orbit coupling and without moving an atom. It started Tb as Tb³⁺, 4f⁸, with all 4f spins parallel.", "The shell keeps that count. Its empty orbitals take 0.06 electrons more, by mixing with the neighbours' states.", "The highest filled 4f level is centred 3.1 eV below the top of the filled states that are less than half 4f, and the lowest empty one 3.1 eV above that top. This method tends to put a trivalent ion's 4f levels too low against an anion's states. At U = 5 eV, measured gaps put that error at 1.5 to 2.5 eV for the empty levels of four oxides. Filled levels seem at least as far off, and the error may be different beside other anions.", "Band gap with the 4f electrons: 2.48 eV, from states that are 0% 4f to states that are 0% 4f.", "The spin moment on Tb is 6.03 μB, and the net spin moment 6.00 μB per formula unit. By Hund's rules the free ion has an orbital moment too, which is left out here, and which adds to the spin, for J = 6 and gJ = 9.00 μB."]}, "run_times": {"this_calculation": ["Our DFT code, r²SCAN+U ground state and band edges, after a search of 4f occupations in PBEsol+U (12 atoms, 20 k-points, spin-polarised): 51 s on 16 vCPUs (AMD EPYC)."]}}